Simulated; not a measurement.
{"formula": "Sr3Al2N4", "space_group": "C2/c", "property": "relaxed structure and formation energy", "method": {"name": "r²SCAN", "program": "dft", "known_error": "On compounds other than oxides and halides in our tests, it missed measured formation enthalpies by 0.06 eV per atom and volumes by 1.6% on average. Its competing phases and elements may have used any of our builds. Put on one zero, their energies agreed within 0.13 meV per atom in nine of ten, but about one magnetic run in fifty ended in another state."}, "notes": ["A learned potential took the relaxation's first steps, and DFT finished it. No distortion of lower symmetry was looked for, except any that an order of spins or orbitals brings, so the crystal may be unstable against one.", "The hull is built from a list of measured and predicted phases of these elements, in the same method. Most of those were relaxed by a learned potential and then loosely by DFT, which in a few left the potential's cell as it was.", "A label such as Sr1 counts that element's sites, in the structure's order.", "The formation energy is relative to fcc Sr (ferromagnetic in r²SCAN, unlike the real metal; the moments lower that metal by about 8 meV per Sr atom), fcc Al and N₂ molecules.", "The gap in r²SCAN is typically 20 to 30% too narrow, by our tests."], "structure": {"cell": {"a": 11.154, "b": 8.613, "c": 5.718, "beta": 93.56}, "sites": [["Sr", "4e", 0, 0.1022, 0.25], ["Sr", "8f", 0.1207, 0.3614, 0.5597], ["Al", "8f", 0.2082, 0.1183, 0.9239], ["N", "8f", 0.1281, 0.3102, 0.0178], ["N", "8f", 0.1726, 0.0631, 0.6033]], "relaxed_in": "r²SCAN", "before_relaxation": {"source": "a calculated one from the Alexandria database", "space_group": "C2/c", "cell": {"a": 11.229, "b": 8.685, "c": 5.764, "beta": 93.46}, "sites": [["Sr", "4e", 0, 0.1022, 0.25], ["Sr", "8f", 0.1213, 0.362, 0.5625], ["Al", "8f", 0.208, 0.1184, 0.9238], ["N", "8f", 0.128, 0.3104, 0.0176], ["N", "8f", 0.1723, 0.0634, 0.6027]]}}, "values": {"formation_energy_eV_per_atom": -1.163, "energy_above_hull_meV_per_atom": 49, "cohesive_energy_eV_per_atom": 4.69, "band_gap_eV": 2.48, "gap_is_direct": false, "least_direct_gap_eV": 2.52, "density_g_per_cm3": 4.52, "volume_Å3_per_atom": 15.23, "magnetic_order": "none", "dimensions_of_bonding": 3, "is_polar": false, "nearest_neighbours_Å": {"Al–N": 1.91, "Sr–N": 2.58}, "neighbours": {"Sr1": "6 N (2 at 2.58, 2 at 2.69 and 2 at 2.72 Å)", "Sr2": "6 N at 2.62 to 3.14 Å, 2 Al at 2.92 and 3.07 Å and 1 Sr at 3.10 Å [1 more N at 3.39 Å]", "Al": "4 N at 1.91 to 1.97 Å and 1 Al at 2.58 Å [AlN₄ tetrahedron, angles 97 to 115°]", "N1": "2 Al at 1.94 and 1.97 Å (83° apart) and 5 Sr at 2.65 to 3.14 Å", "N2": "2 Al at 1.91 and 1.92 Å (133° apart) and 4 Sr at 2.58 to 2.72 Å"}, "lowest_mixture_of_other_formulas": [{"formula": "Sr3Al3N5", "space_group": "P-1", "share_of_atoms": 0.611, "formation_energy_eV_per_atom": -1.292, "structure_is_from": "the Materials Project"}, {"formula": "Sr3AlN3", "space_group": "P2_1/c", "share_of_atoms": 0.389, "formation_energy_eV_per_atom": -1.009, "structure_is_by_analogy": true}], "energy_above_that_mixture_meV_per_atom": 18}, "measured": ["Measured on Sr3Al2N4 (orthorhombic): density 4.38 g/cm³ (single crystal, calculated from lattice parameters)."], "notes_on_the_results": {"notes": ["Through its 6 N, Sr1 shares faces with 2 Sr, edges with 2 Sr and 4 Al, and corners with 10 Sr (Sr–N–Sr 108 to 161°) and 4 Al. Through its 6 N, Sr2 shares a face with 1 Sr, edges with 6 Sr and 3 Al, and corners with 7 Sr (Sr–N–Sr 108 to 162°) and 6 Al. Through its 4 N, Al shares edges with 5 Sr and 1 Al, and corners with 8 Sr and 2 Al (Al–N–Al 133°).", "The crystal lies 49 meV per atom above another structure of this formula, one from the Materials Project in space group Pnna. That structure has a formation energy of −1.213 eV per atom and 15.7 Å³ per atom, and is listed with 36 atoms in its primitive cell. On its own mesh of k-points, that structure's gap is 2.4 eV in r²SCAN. The Materials Project or the COD lists a sample in that space group.", "The relaxed crystal is itself among the listed phases, one built by analogy with a form of Ca₃Al₂N₄.", "No moments survive from a start with parallel spins.", "The band gap is indirect, from a point near k = (0.38, 0, −0.04) to a point near k = (0, 0.17, 0). At their nearest, the two edges' k-points lie 0.25 Å⁻¹ apart. The least direct gap lies at a point near k = (0, 0.11, 0). Here k is in the reciprocal axes of the conventional cell."]}, "run_times": {"relaxation_and_ground_state": ["The learned potential PET-MAD, first guess at the structure, which DFT may not use (18 atoms): 13 s on 4 vCPUs (AMD EPYC).", "r²SCAN single point (18 atoms, 32 k-points, spin-polarised): 14 s on 4 vCPUs (AMD EPYC).", "r²SCAN single point (18 atoms, 147 k-points): 8 s on 16 vCPUs (AMD EPYC).", "r²SCAN relaxation (18 atoms, 32 k-points, 4 steps): 9 s on 16 vCPUs (AMD EPYC).", "r²SCAN single point with band energies (18 atoms, 32 k-points, bands at 77 k-points): 11 s on 16 vCPUs (AMD EPYC).", "r²SCAN single point with band energies, 4 runs (18 atoms, 32 k-points): from 11 s (bands at 9 k-points) to 13 s (bands at 24 k-points) on 4 vCPUs (AMD EPYC), summing to 48 s.", "Together these used 12 vCPU-minutes."]}}